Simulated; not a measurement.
{"formula": "Mn2RuGe", "space_group": "F-43m", "property": "orbital make-up of the electronic states", "method": {"name": "r²SCAN, with Löwdin's projections of the states", "program": "our DFT code", "known_error": "In our tests on 61 crystals, our DFT code and VASP agreed within 0.05 eV on a centre and 1 point on a share nine times in ten, but another choice of orbitals often changes a share by 10 to 60% of itself, and typically moves a centre by 0.1 eV, or by 0.3 for an early metal's d and 0.7 for a metal's p."}, "notes": ["Our DFT code projects the states on free atoms' orbitals, made orthogonal by Löwdin's method, and our own script averages over energy, so counts and shares are approximate.", "A shell's centre is the mean energy of the middle 80% of its filled states, over all its element's atoms, and its marks are the means around their 10% and 90% points. Its count includes its share of the bonds, so a formally empty shell has one too.", "Energies are from the Fermi level, and states are counted down to −12 eV, or −17 for Ge 4s and Ge 4p. A shell may have gaps between its marks, so its centre is a mean and needn't be a level. Weight in a distant band can pull a mark far out, and the centre too.", "Densities of states are of both spins, and are converged to about 5%, except beside narrow peaks and in dips. Those at the Fermi level are averaged over about 0.1 eV, so beside a steep edge they take in its tail.", "The rest of the states lies in shells that aren't named, such as most elements' outer s, or in no orbital, as between the atoms. Most metals' empty p shells aren't projected on, so their neighbours' counts and shares take in part of that weight.", "The remaining notes are on the crystal's structure and ground state.", "r²SCAN can give a metal moments that are too large, or that the real one lacks, and can choose the wrong order.", "r²SCAN's large moments on Mn made several metals' volumes over 5% too large in our tests."], "caution": "The crystal's structure or ground state is in some doubt; see the notes after the results.", "values": {"filled_shells": {"Mn 3d": {"electrons_per_atom": 5.7, "centre_eV": -3.08, "lower_mark_eV": -4.9, "upper_mark_eV": -1.1}, "Ru 4d": {"electrons_per_atom": 7.6, "centre_eV": -2.84, "lower_mark_eV": -5.4, "upper_mark_eV": -0.9}, "Ge 4s": {"electrons_per_atom": 1.4, "centre_eV": -10.13, "lower_mark_eV": -11.2, "upper_mark_eV": -5.0}, "Ge 4p": {"electrons_per_atom": 3.2, "centre_eV": -4.58, "lower_mark_eV": -6.6, "upper_mark_eV": -1.4}}, "states_at_the_fermi_level_per_eV_per_atom": 0.64, "mean_states_per_eV_per_atom_in_ranges_from_the_fermi_level": {"−1.5 to 0 eV": 0.62, "−0.3 to 0 eV": 0.37, "0 to 0.3 eV": 0.79, "0 to 1.5 eV": 0.7}, "shares_at_the_fermi_level_percent": {"Mn 3d": 49, "Ru 4d": 29, "Ge 4p": 13, "Ge 4s": 1, "the rest": 8}, "states_at_the_fermi_level_per_eV_per_atom_of_its_element": {"Mn 3d": 0.63, "Ru 4d": 0.73, "Ge 4s": 0.034, "Ge 4p": 0.34}}, "structure": {"cell": {"a": 6.002}, "sites": [["Mn", "4a", 0, 0, 0], ["Mn", "4c", 0.25, 0.25, 0.25], ["Ru", "4b", 0.5, 0.5, 0.5], ["Ge", "4d", 0.75, 0.75, 0.75]], "relaxed_in": "r²SCAN", "starting_structure": "a calculated one from the Materials Project"}, "ground_state": {"method": "r²SCAN", "program": "our DFT code", "energy_above_hull_meV_per_atom": 35, "magnetic_order": "antiferromagnetic"}, "notes_on_the_results": {"notes": ["Within 1.5 eV of the Fermi level the density of states, per eV and atom and averaged over about 0.1 eV, is highest (0.93) at −1.15 eV. It stays above half of that from −1.43 to −0.38 eV. Within 1.5 eV of the Fermi level it is lowest (0.31) at −0.20 eV.", "The remaining notes are on the crystal's structure and ground state.", "In its magnetic order, a distortion strains the crystal by up to 0.6% and shifts atoms by up to 0.04 Å, which is averaged out in the structure that is given."]}, "run_times": {"this_property": ["Our DFT code, r²SCAN single point with density of states (8 atoms, 10×10×10 k-mesh, 18×18×18 k-mesh for the density of states, spin-polarised): 53 s on 16 vCPUs (Intel Xeon)."]}}